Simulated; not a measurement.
{"formula": "Rb3TlBr4", "space_group": "I4/mmm", "property": "refractive index and optical absorption", "method": {"name": "r²SCAN+rVV10 by independent particles, moved to HSE06's gap, without excitons, local fields, phonons or spin–orbit coupling", "program": "dft", "known_error": "In our tests on 54 crystals with direct gaps over 1.2 eV, it missed the refractive index measured below the gap by 3% on average, while Abbe numbers were about a quarter too high, and absorption near the edge was often only half the measured."}, "notes": ["If p, d or f levels of Tl form a band edge, spin–orbit coupling mixes them, which can shrink the spread between polarisations.", "The onsets share the error of HSE06's gap. In our tests on ten halides of Tl or Pb, HSE06 without spin–orbit coupling missed the measured gap by 0.3 eV on average, either way.", "In our tests on five halides of Tl or Pb, HSE06's gap with the coupling was 0.4 to 1.0 eV narrower than the measured one.", "Coordinates of k are in the reciprocal axes of the conventional cell.", "The remaining notes are on the crystal's structure and ground state.", "Without spin–orbit coupling, the gap in r²SCAN+rVV10 of a halide of Tl or Pb is typically about 10% too narrow.", "With spin–orbit coupling a gap in r²SCAN+rVV10 is usually too narrow, so it needn't be nearer the real one than the gap without."], "caution": "Some of these results are doubtful; see the notes after them.", "values": {"refractive_index_at_long_wavelengths": 1.76, "electronic_permittivity": 3.08, "refractive_index_at_589_nm": 1.8, "refractive_index_at_589_nm_by_polarisation": {"across c": 1.81, "along c": 1.79}, "birefringence_at_long_wavelengths": 0.013, "birefringence_at_589_nm": 0.021, "abbe_number": 22, "onset_of_direct_absorption_at_1_per_μm_eV": 4.26, "onset_above_band_gap_eV": 0.02, "onset_of_direct_absorption_at_10_per_μm_eV": 4.41, "direct_absorption_at_589_nm_per_μm": 0, "efficiency_of_an_ideal_solar_cell_0.5_μm_thick_by_direct_absorption_percent": 0.0}, "structure": {"cell": {"a": 6.778, "c": 13.56}, "sites": [["Rb", "2a", 0, 0, 0], ["Rb", "4d", 0, 0.5, 0.25], ["Tl", "2b", 0, 0, 0.5], ["Br", "4c", 0, 0.5, 0], ["Br", "4e", 0, 0, 0.2543]], "relaxed_in": "r²SCAN+rVV10", "starting_structure": "a calculated one from the Alexandria database"}, "ground_state": {"method": "r²SCAN+rVV10", "program": "dft", "energy_above_hull_meV_per_atom": 11, "magnetic_order": "none"}, "notes_on_the_results": {"notes": ["Every transition is moved up by 0.46 eV, which makes the least direct gap 4.26 eV, as in HSE06. The band gap in HSE06 is 4.23 eV, and without phonons nothing is absorbed between the two.", "The transition across r²SCAN+rVV10's least direct gap, at the zone-boundary point k = (0.5, 0.5, 0), is allowed: its Kane energy 2|p|²/m is 2.64 eV, as a mean over polarisations (4.0 across c and 0.00 along c).", "Some polarisation reaches 1 per μm at 4.26 eV, and at 4.86 eV all of them do, a spread of 0.60 eV. By axis, it is first reached at 4.26 eV across c and 4.86 eV along c.", "Up to 11 eV, the mean ε₂, smoothed by 0.1 eV, has 6 peaks, of which the lowest in energy and the most prominent are 2.2 at 4.9 eV, 3.7 at 5.7 eV, 4.1 at 6.3 eV and 3.5 at 9.0 eV.", "Spin–orbit coupling, which is left out, narrows the least direct gap by 0.61 eV, and may move the onsets by as much."]}, "run_times": {"this_property": ["HSE06 single point with band energies (8 atoms, 16 k-points, bands at 2 k-points): 16 s on 16 vCPUs (Intel Xeon).", "r²SCAN+rVV10 single point with independent-particle optics (8 atoms, 75 k-points, 87 bands, k·p interpolation between the k-points): 32 s on 4 vCPUs (AMD EPYC).", "r²SCAN+rVV10 single point with independent-particle optics (8 atoms, 75 k-points, 1 k-point for the optics, 25 empty bands): 20 s on 4 vCPUs (AMD EPYC).", "Together these used 7.7 vCPU-minutes."]}}